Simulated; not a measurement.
{"formula": "C10H18N4O2", "space_group": "P2_12_12", "property": "relaxed structure and formation energy", "method": {"name": "r²SCAN+rVV10", "program": "dft", "known_error": "On molecular and organic crystals with hydrogen in our tests, none with a Hubbard U, it put 14 formation energies 0.1 eV per atom below their measured enthalpies, and made volumes 5% too small, on average. Its competing phases and elements may have used any of our builds. Put on one zero, their energies agreed within 0.13 meV per atom in nine of ten, but about one magnetic run in fifty ended in another state."}, "notes": ["The hull is built from a list of measured and predicted phases of these elements, in the same method. Most of those were relaxed by a learned potential and then loosely by DFT, which in a few left the potential's cell as it was.", "The formation energy leaves out zero-point energy, which matters with so much hydrogen, and in our tests those of compounds rich in N–H bonds lay 0.06 to 0.19 eV per atom below their measured enthalpies.", "The cohesive energy is relative to free atoms, and not to free molecules.", "An organic compound can lie far above the hull and still keep, since its bonds change only over high barriers.", "The groups are judged by their atoms' distances, and leave out bonds to metals.", "A label such as C1 counts that element's sites, in the structure's order.", "The formation energy is relative to graphite, H₂ molecules, O₂ molecules and N₂ molecules.", "Our list of phases has no other structure of this formula, so none was compared.", "In a crystal of molecules, the gap in r²SCAN+rVV10 was typically 35 to 45% narrower than by G₀W₀ in our tests."], "caution": "Some of these results are doubtful; see the notes after them.", "structure": {"cell": {"a": 7.049, "b": 9.553, "c": 7.738}, "sites": [["C", "4c", 0.1187, 0.2057, 0.0983], ["C", "4c", 0.12, 0.675, 0.7079], ["C", "4c", 0.189, 0.9255, 0.6291], ["C", "4c", 0.2261, 0.6017, 0.8553], ["C", "4c", 0.2323, 0.2774, 0.372], ["H", "4c", 0.0334, 0.8648, 0.4098], ["H", "4c", -0.0008, 0.1573, 0.0314], ["H", "4c", -0.0159, 0.35, 0.2591], ["H", "4c", -0.0019, 0.7337, 0.7564], ["H", "4c", 0.0682, 0.602, 0.6104], ["H", "4c", 0.1759, 0.2896, 0.0162], ["H", "4c", 0.1361, 0.5768, 0.9654], ["H", "4c", 0.2103, 0.004, 0.1904], ["H", "4c", 0.2047, 0.248, 0.5068], ["O", "4c", 0.2332, 0.015, 0.7358], ["N", "4c", 0.0598, 0.9431, 0.5021], ["N", "4c", 0.0602, 0.2596, 0.2685]], "relaxed_in": "r²SCAN+rVV10", "before_relaxation": {"source": "a measured one from the Crystallography Open Database", "space_group": "P2_12_12", "cell": {"a": 7.66, "b": 9.705, "c": 7.818}, "sites": [["C", "4c", 0.1231, 0.205, 0.115], ["C", "4c", 0.1252, 0.6775, 0.7118], ["C", "4c", 0.1819, 0.9242, 0.6257], ["C", "4c", 0.2314, 0.6048, 0.848], ["C", "4c", 0.2482, 0.2771, 0.3765], ["H", "4c", 0.015, 0.875, 0.443], ["H", "4c", 0.023, 0.1585, 0.0654], ["H", "4c", 0.027, 0.346, 0.288], ["H", "4c", 0.0288, 0.7275, 0.763], ["H", "4c", 0.0787, 0.6116, 0.6303], ["H", "4c", 0.1615, 0.2773, 0.0381], ["H", "4c", 0.1619, 0.5877, 0.9494], ["H", "4c", 0.223, 0.0179, 0.1941], ["H", "4c", 0.233, 0.2481, 0.4956], ["O", "4c", 0.2391, 0.014, 0.7196], ["N", "4c", 0.0499, 0.94, 0.5157], ["N", "4c", 0.0813, 0.2609, 0.2865]]}}, "values": {"formation_energy_eV_per_atom": -0.221, "energy_above_hull_meV_per_atom": 162, "cohesive_energy_eV_per_atom": 4.46, "band_gap_eV": 4.58, "gap_is_direct": false, "least_direct_gap_eV": 4.64, "density_g_per_cm3": 1.44, "volume_Å3_per_atom": 7.66, "magnetic_order": "none", "covalent_groups_of_non_metals_per_formula_unit": {"C10H18N4O2": 1}, "dimensions_of_bonding": 0, "is_polar": false, "nearest_neighbours_Å": {"H–N": 1.02, "C–H": 1.09, "C–O": 1.23}, "neighbours": {"C1": "2 H at 1.09 and 1.10 Å (109° apart), 1 N at 1.47 Å and 1 C at 1.52 Å (N–C–C 103°)", "C2 and C4": "2 H at 1.09 Å (108° apart) and 2 C at 1.52 to 1.56 Å (C–C–C 103 to 105°)", "C3": "1 O at 1.23 Å, 1 N at 1.35 Å (O–C–N 125°) and 1 C at 1.52 Å", "C5": "1 H at 1.10 Å, 1 N at 1.46 Å and 2 C at 1.52 and 1.56 Å", "H1": "1 N at 1.05 Å, facing 1 N at 1.74 Å (N–H···N 168°)", "H2, H4, H5, H6, H7, H8 and H9": "1 C at 1.09 to 1.10 Å", "H3": "1 N at 1.02 Å, facing 1 O at 2.19 Å (N–H···O 157°)", "O": "1 C at 1.23 Å", "N1": "1 H at 1.05 Å, 1 C at 1.35 Å and 1 N at 1.38 Å (C–N–N 121°)", "N2": "1 H at 1.02 Å and 2 C at 1.46 and 1.47 Å (C–N–C 107°)"}, "lowest_mixture_of_other_formulas": [{"formula": "NH3·H2O", "space_group": "Pbca", "share_of_atoms": 0.412, "formation_energy_eV_per_atom": -0.675}, {"formula": "C", "share_of_atoms": 0.279}, {"formula": "NH3", "space_group": "P2_13", "share_of_atoms": 0.235, "formation_energy_eV_per_atom": -0.365, "structure_is_from": "the Materials Project"}, {"formula": "CH4", "space_group": "I-43m", "share_of_atoms": 0.073, "formation_energy_eV_per_atom": -0.258, "structure_is_from": "the Materials Project"}], "energy_above_that_mixture_meV_per_atom": 162}, "measured": ["Measured at 286 K: a = 7.660 Å, b = 9.705 Å and c = 7.818 Å (Chemical Communications, 2006; COD 7100636). The relaxed volume is 10.3% smaller. In the measured cell, the relaxed fractional coordinates put every atom but H within 0.22 Å of its measured place, and every H within 0.41 Å. A measured place of H is often rough, above all where it was found with X-rays, which hardly see H and put it too near the atom that it is bonded to."], "notes_on_the_results": {"notes": ["DFT reaches this structure both by itself and after a learned potential has taken the relaxation's first steps. No distortion of lower symmetry was looked for, except any that an order of spins or orbitals brings, so the crystal may be unstable against one.", "Its volume ends 10% smaller and its cell's a ends 8% shorter than in the measured structure from which it began. The calculation leaves out thermal and zero-point expansion.", "The strongest bonds, judged by their lengths, form separate C₁₀H₁₈O₂N₄ groups, and the shortest contact between those is H–N at 1.74 Å. Between atoms other than H it is N–N at 2.78 Å.", "No moments survive from a start with parallel spins.", "The band gap is indirect, from the zone-boundary point k = (0, 0, 0.5) to the zone-boundary point k = (0, 0.5, 0.5). The least direct gap lies at the zone-boundary point k = (0, 0, 0.5). Here k is in the reciprocal axes of the conventional cell."]}, "run_times": {"relaxation_and_ground_state": ["The learned potential PET-MAD, first guess at the structure, which DFT may not use (68 atoms): 30 s on 4 vCPUs (AMD EPYC).", "r²SCAN+rVV10 single point, 2 runs (68 atoms, 3×3×3 k-mesh, spin-polarised): 11 to 16 s each on 16 vCPUs.", "r²SCAN+rVV10 relaxation, 5 runs (68 atoms): from 12 s (24 k-points, 2 steps) to 44 s (3×3×3 k-mesh, 16 steps) on 16 vCPUs, summing to 1.8 min.", "r²SCAN+rVV10 single point with band energies, 3 runs (68 atoms, 24 k-points): from 11 s (bands at 7 k-points) to 32 s (bands at 44 k-points) on 16 vCPUs, summing to 55 s.", "Together these used 52 vCPU-minutes."]}}